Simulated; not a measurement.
{"formula": "CuAlTeS", "space_group": "Cc", "property": "Raman spectrum", "method": {"name": "harmonic modes at Γ, from force constants, Born charges and Raman tensors by perturbation theory in r²SCAN, with Placzek's formula for a powder's areas at 532 nm and 300 K, off resonance", "program": "The DFT code, with our own scripts for the modes, their symmetries and their areas", "known_error": "In our tests on 40 insulators, half of 110 measured Raman lines were met within 1.4%, and nine in ten within 7%; the line of largest area was the one that is measured strongest in 8 of 10 crystals (whose spectra we took from memory), and no efficiency was set against a measured one."}, "notes": ["Strongest means of largest area. Widths aren't calculated, and a narrow line may stand taller.", "Only a few kinds of bond are examined in naming a mode's motion, so it may also stretch others.", "Copper's filled 3d levels lie too high in r²SCAN, which often makes the gap far too narrow, so the electrons' response may be several times too large.", "Stability away from Γ wasn't calculated.", "The values leave out spin–orbit coupling.", "The remaining notes are on the crystal's structure and ground state.", "r²SCAN puts Cu's and Ag's filled d levels too high, so such a compound's gap is typically 0.6 to 1.1 eV too narrow, and can close."], "caution": "Some of these results are doubtful; see the notes after them.", "structure": {"cell": {"a": 8.003, "b": 8.001, "c": 6.83, "beta": 124.73}, "sites": [["Cu", "4a", 0, 0.1511, 0], ["Al", "4a", 0.0449, 0.3941, 0.4986], ["Te", "4a", 0.148, 0.121, 0.7497], ["S", "4a", 0.15, 0.3788, 0.249]], "relaxed_in": "r²SCAN", "starting_structure": "a calculated one from the Open Quantum Materials Database"}, "values": {"lines_allowed_by_symmetry": 21, "strongest_line_cm-1": 233, "strongest_line_percent_of_area": 54, "strongest_line_efficiency_1e-9_per_cm_per_sr": 2600, "total_efficiency_1e-9_per_cm_per_sr": 4800, "lines": [{"frequency_cm-1": 72, "symmetry": "A″", "area_percent_of_strongest": 6, "kinetic_energy_and_motion": "Cu 54%, Te 38%"}, {"frequency_cm-1": 73, "symmetry": "A′", "area_percent_of_strongest": 5, "kinetic_energy_and_motion": "Cu 58%, Te 31%"}, {"frequency_cm-1": 95, "symmetry": "A′", "area_percent_of_strongest": 2, "kinetic_energy_and_motion": "Cu 48%, Te 40%"}, {"frequency_cm-1": 98, "symmetry": "A″", "area_percent_of_strongest": "<1", "kinetic_energy_and_motion": "Cu 54%, Te 32%"}, {"frequency_cm-1": 109, "symmetry": "A″", "area_percent_of_strongest": 1, "kinetic_energy_and_motion": "Cu 45%, Te 40%"}, {"frequency_cm-1": 124, "symmetry": "A′", "area_percent_of_strongest": 3, "kinetic_energy_and_motion": "Al 33%, Cu 32%, S 31%"}, {"frequency_cm-1": 144, "symmetry": "A″", "area_percent_of_strongest": "<1", "kinetic_energy_and_motion": "Cu 59%, Te 38%"}, {"frequency_cm-1": 146, "symmetry": "A′", "area_percent_of_strongest": 7, "kinetic_energy_and_motion": "Cu 53%, Te 41%"}, {"frequency_cm-1": 159, "symmetry": "A″", "area_percent_of_strongest": 7, "kinetic_energy_and_motion": "Te 61%, Cu 38%"}, {"frequency_cm-1": 162, "symmetry": "A′", "area_percent_of_strongest": 5, "kinetic_energy_and_motion": "Te 49%, Cu 39%"}, {"frequency_cm-1": 218, "symmetry": "A″", "area_percent_of_strongest": 5, "kinetic_energy_and_motion": "S 46%, Al 23%, Cu 20%; stretches Cu–S"}, {"frequency_cm-1": 233, "symmetry": "A′", "area_percent_of_strongest": 100, "kinetic_energy_and_motion": "S 61%, Al 22%"}, {"frequency_cm-1": 243, "symmetry": "A″", "area_percent_of_strongest": 1, "kinetic_energy_and_motion": "S 54%, Al 30%"}, {"frequency_cm-1": 263, "symmetry": "A′", "area_percent_of_strongest": 27, "kinetic_energy_and_motion": "S 81%, Cu 16%; stretches Cu–S"}, {"frequency_cm-1": 267, "symmetry": "A″", "area_percent_of_strongest": 9, "kinetic_energy_and_motion": "S 80%; stretches Cu–S"}, {"frequency_cm-1": 300, "symmetry": "A′", "area_percent_of_strongest": 1, "kinetic_energy_and_motion": "Al 83%, Te 16%"}, {"frequency_cm-1": 326, "symmetry": "A″", "area_percent_of_strongest": 1, "kinetic_energy_and_motion": "Al 89%"}, {"frequency_cm-1": 369, "symmetry": "A′", "area_percent_of_strongest": "<1", "kinetic_energy_and_motion": "Al 66%, S 33%; stretches Al–S"}, {"frequency_cm-1": 377, "symmetry": "A″", "area_percent_of_strongest": "<1", "kinetic_energy_and_motion": "S 55%, Al 44%; stretches Al–S"}, {"frequency_cm-1": 412, "symmetry": "A″", "area_percent_of_strongest": "<1", "kinetic_energy_and_motion": "Al 67%, S 33%; stretches Al–S"}, {"frequency_cm-1": 413, "symmetry": "A′", "area_percent_of_strongest": "<1", "kinetic_energy_and_motion": "S 50%, Al 50%; stretches Al–S"}], "optical_modes_by_where_symmetry_allows_them": {"Raman and infrared": "10A′ + 11A″"}, "mean_electronic_permittivity": 7.49}, "ground_state": {"method": "r²SCAN", "program": "dft", "energy_above_hull_meV_per_atom": 45, "magnetic_order": "none"}, "notes_on_the_results": {"notes": ["In the vibration at 233 cm⁻¹, with the largest move of an atom taken as 0.1 Å, the first-order changes of length include +0.02 Å for Al–S (2.29 to 2.30 Å long), −0.09 to −0.03 Å for Cu–S (2.31 to 2.32 Å long) and +0.04 to +0.07 Å for Al–Te (2.60 to 2.62 Å long).", "With a least direct gap of only 1.82 eV in r²SCAN, the Raman strengths are rough, and in our test a gap of 1.2 eV gave ZnO the wrong strongest line. They grow fast as a gap narrows, so any error in the gap shows in them, and a laser of 2.33 eV that is near the real gap, or above it, gives other strengths, by resonance.", "Polar modes are given at their transverse frequencies, with only the Raman area that is scattered within about 15 cm⁻¹ of those. Their longitudinal and oblique waves scatter at other frequencies, up to 450 cm⁻¹, and are left out of the lines, the total and the shares."]}, "run_times": {"this_property": ["r²SCAN DFPT Γ-point phonons, permittivity and Born charges with their ground state (8 atoms, 80 k-points, 288-point k-mesh for the density and further k-points of its own for the field's response): 86 s on 16 vCPUs (AMD EPYC).", "r²SCAN DFPT Raman tensors and χ⁽²⁾ with their ground state (8 atoms, 4×4×4 k-mesh, 384-point k-mesh for the density and further k-points of its own for the field's response): 6.1 min on 16 vCPUs (AMD EPYC).", "Together these used 2.0 vCPU-hours."]}}